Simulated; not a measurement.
{"formula": "Ba2SnO4", "space_group": "I4/mmm", "property": "lattice thermal conductivity", "of": {"temperature_K": 300}, "method": {"name": "the phonons' Boltzmann equation with three-phonon, four-phonon and isotope scattering, and wave-like tunnelling between branches, on forces from r²SCAN", "program": "The DFT code, phono3py 4.13 and FourPhonon 1.3, with our own scripts for the force constants", "known_error": "In our test of r²SCAN near 300 K on 44 crystals that are bonded in three dimensions, it lay typically 13% above single crystals' measured values and 50% above polycrystals', and one in ten was off by a factor of 2."}, "notes": ["The conductivity is a mean over directions, for the perfect lattice as it is at 0 K, whether or not that survives to this temperature.", "The force constants were fitted to the forces in 98 randomly displaced supercells, with Born charges found by perturbation theory with r²SCAN.", "The strongest bonds set the cubic forces' share, which says little of a loosely held atom.", "The carriers' medians are weighted by the heat that each mode carries, and that of the free path needn't be the product of the other two. These medians follow whichever modes still carry the heat, so more scattering can raise them.", "Branches are counted from the lowest at each wavevector.", "The phonons' mesh has 1,690 wavevectors, and a listed mode's share of the heat is that of all its equivalent wavevectors together. The modes nearest Γ also stand for the longer waves that the mesh misses, so their shares, and those of the lowest frequencies, depend on the mesh.", "Tunnelling between branches is in the conductivity, and is left out of the shares of the heat and of the medians. Tunnelling isn't calculated again for any figure in grains, with one isotope or without four-phonon scattering.", "The grains' walls are taken to scatter every phonon.", "Wavevectors q are in the reciprocal axes of the conventional cell.", "The values leave out spin–orbit coupling.", "The remaining notes are on the crystal's structure and ground state.", "The gap in r²SCAN is typically 20 to 30% too narrow, by our tests."], "values": {"conductivity_W_per_m_K": 6.1, "conductivity_by_axis_W_per_m_K": {"a": 6.7, "b": 6.7, "c": 5.0}, "isotopically_pure_conductivity_W_per_m_K": 6.1, "conductivity_in_100_nm_grains_W_per_m_K": 3.9, "lattice_thermal_diffusivity_mm2_per_s": 2.9, "isochoric_heat_capacity_MJ_per_m3_K": 2.14, "heat_carriers": {"median_free_path_nm": 44, "median_speed_km_per_s": 2.7, "median_lifetime_ps": 14, "percent_of_heat_capacity_that_carries_half_the_heat": 0.95}, "frequency_below_which_heat_is_carried_cm-1": {"50%": 55, "90%": 262}, "percent_of_heat_by_frequency_cm-1": {"0 to 50": 44, "50 to 100": 27, "100 to 150": 9, "150 to 200": 6, "200 to 250": 3, "250 to 300": 3, "300 to 350": 3, "over 350": 4}, "percent_of_heat_by_branch": {"1": 23, "2": 21, "3": 24, "4": 2, "5": 6, "6": 1, "7 to 21": 22}, "modes_that_carry_the_most_heat": [{"branch": 3, "at": "q = (1/13, 0, 1/5)", "equivalent_wavevectors": 8, "frequency_cm-1": 41, "speed_km_per_s": 5.0, "lifetime_ps": 46, "percent_of_heat": 5.4}, {"branch": 3, "at": "q = (1/13, 0, 0)", "equivalent_wavevectors": 4, "frequency_cm-1": 33, "speed_km_per_s": 5.2, "lifetime_ps": 59, "percent_of_heat": 4.7}, {"branch": 1, "at": "q = (1/13, 0, 1/5)", "equivalent_wavevectors": 8, "frequency_cm-1": 23, "speed_km_per_s": 2.9, "lifetime_ps": 79, "percent_of_heat": 3.0}, {"branch": 2, "at": "q = (1/13, 0, 0)", "equivalent_wavevectors": 4, "frequency_cm-1": 19, "speed_km_per_s": 3.0, "lifetime_ps": 98, "percent_of_heat": 2.7}, {"branch": 1, "at": "q = (1/13, 0, 0)", "equivalent_wavevectors": 4, "frequency_cm-1": 16, "speed_km_per_s": 2.6, "lifetime_ps": 110, "percent_of_heat": 2.2}, {"branch": 3, "at": "q = (1/13, 1/13, 1/5)", "equivalent_wavevectors": 8, "frequency_cm-1": 51, "speed_km_per_s": 4.8, "lifetime_ps": 22, "percent_of_heat": 2.1}, {"branch": 1, "at": "q = (0, 0, 1/5)", "equivalent_wavevectors": 2, "frequency_cm-1": 13, "speed_km_per_s": 2.6, "lifetime_ps": 260, "percent_of_heat": 1.8}, {"branch": 2, "at": "q = (0, 0, 1/5)", "equivalent_wavevectors": 2, "frequency_cm-1": 13, "speed_km_per_s": 2.6, "lifetime_ps": 260, "percent_of_heat": 1.8}], "heat_capacity_weighted_anharmonic_linewidth_percent_of_frequency": 2.3, "cubic_forces_at_classical_thermal_displacements_percent_of_harmonic": 16, "four_phonon_percent_of_heat_carrying_phonons_scattering": 8, "tunnelling_percent_of_conductivity": 4}, "structure": {"cell": {"a": 4.159, "c": 13.311}, "sites": [["Ba", "4e", 0, 0, 0.3538], ["Sn", "2a", 0, 0, 0], ["O", "4c", 0, 0.5, 0], ["O", "4e", 0, 0, 0.1552]], "relaxed_in": "r²SCAN", "starting_structure": "a measured one from the Crystallography Open Database"}, "ground_state": {"method": "r²SCAN", "program": "dft", "energy_above_hull_meV_per_atom": 0, "magnetic_order": "none"}, "notes_on_the_results": {"notes": ["The conductivity would be 9% higher without four-phonon scattering, and 1% lower in the relaxation-time approximation.", "Our own correction for the longest sound waves, which phono3py's mesh samples poorly, gives 12% of the conductivity.", "A separate calculation of its harmonic spectrum, by frozen waves, found no imaginary mode at its own wavevectors."]}, "run_times": {"this_property": ["Drawing of randomly displaced supercells: 1 s on 4 vCPUs (AMD EPYC).", "r²SCAN single point, 102 runs: from 5 s (21 atoms, 9 k-points) to 47 s (35 atoms, 12 k-points) on 4 vCPUs, summing to 31 min.", "r²SCAN DFPT permittivity and Born charges with their ground state (7 atoms, 72 k-points, 72-point k-mesh for the field's response in a reduced basis): 2.1 min on 4 vCPUs (AMD EPYC).", "phono3py and FourPhonon, phonon Boltzmann transport with three-phonon scattering and randomly sampled four-phonon processes, after a fit of force constants to given forces (7 atoms, 1,690 three-phonon q-points): 4.8 min on 16 vCPUs (AMD EPYC).", "Together these used 3.5 vCPU-hours."]}}